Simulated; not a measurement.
{"formula": "InN", "space_group": "P6_3mc", "property": "the electronic and static permittivities, Born charges and optical vibrations at Γ", "method": {"name": "the dielectric response, starting from the crystal as relaxed in B3LYP", "program": "our DFT code", "as_run": ["Our DFT code calculated the response to a field and the vibrations at Γ by perturbation theory in B3LYP, for the relaxed crystal."], "in_general": "Perturbation theory gives the electronic permittivity and, except in most magnets, the Born charges. Where it can't take the ground state's functional, another stands in. Harmonic vibrations give the ions' part. Against measurements, r²SCAN's electronic permittivity was typically 5% off (HSE06's 2%), at worst 31% high or 66% low, and the top frequency 3%. Across 120 crystals, r²SCAN's static permittivity was typically 4% off below 20, and 21% above. Our DFT code gives the electrons' response and force constants. A repeat uses VASP. Our own scripts take slopes where runs give only forces or Berry phases, impose symmetry and sum rules, find the modes, and apply Gonze and Lee's formulas."}, "notes": ["Our DFT code calculated the response to a field and the vibrations at Γ by perturbation theory in B3LYP, for the relaxed crystal."], "caution": "Some of these results are doubtful; see the notes after them.", "structure": {"cell": {"a": 3.575, "c": 5.779}, "sites": [["In", "2b", "1/3", "2/3", 0], ["N", "2b", "1/3", "2/3", 0.3788]], "relaxed_in": "B3LYP", "starting_structure": "a measured one from the Crystallography Open Database"}, "values": {"electronic_permittivity": null, "static_permittivity": null, "refractive_index": null, "birefringence": null, "lowest_optical_vibration_at_Γ_in_cm⁻¹": null, "highest_vibration_at_Γ_without_the_longitudinal_shift_in_cm⁻¹": null, "highest_vibration_at_Γ_with_the_longitudinal_shift_in_cm⁻¹": null}, "notes_on_the_results": {"notes": ["This tool's values are printed only as calculated, and are too unsure to count as results. The response to a field didn't converge with the k-points of our usual mesh, nor with those of a finer one.", "Electronic permittivity ε∞, with the ions held: 7.39 in the plane of a and b and 7.62 along c, with a mean of 7.46. Well below the gap and above the vibrations, the mean gives a refractive index of 2.732, and the birefringence is 0.043, with the higher index for a field along c.", "Born charges in e, as means over directions: In +2.95, N −2.95. For a shift and a field along c they are +3.05 and −3.05.", "Static permittivity, with the ions free and the cell held: 12.4 in the plane of a and b and 13.9 along c, with a mean of 12.9. Of the 5.41 that the ions add to the mean, 3.33 comes from the vibration at 455 cm⁻¹ (kinetic energy 89% N and 11% In) and 2.09 from that at 428 cm⁻¹ (89% N and 11% In). The polar vibrations' mean frequency, weighted by what each adds and taken over inverse squares, is 444 cm⁻¹.", "Optical vibrations at Γ, without the longitudinal shift, in cm⁻¹: 92 (×2), 224, 428*, 455* (×2), 470 (×2), 568. Those marked * are infrared-active. The lowest one's kinetic energy is 93% In, and the highest one's 100% N. With the field that a long polar wave brings, the highest frequency in any direction is 589 cm⁻¹, and that vibration's kinetic energy is 89% N and 11% In."], "on_the_method": {"caveats": ["This tool's values are printed only as calculated, and are too unsure to count as results."]}}, "run_times": {"this_calculation": ["Our DFT code, B3LYP DFPT Γ-point phonons with their ground state (4 atoms, 847 k-points): 3.4 min on 32 vCPUs (AMD EPYC).", "Our DFT code, B3LYP single point (4 atoms, 144 k-points): 10 s on 16 vCPUs (AMD EPYC).", "Our DFT code, B3LYP DFPT permittivity and Born charges with their ground state (4 atoms, 144 k-points): 49 s on 16 vCPUs (Intel Xeon).", "Our DFT code, B3LYP DFPT permittivity and Born charges with their ground state (4 atoms, 600 k-points): 2.4 min on 32 vCPUs (Intel Xeon).", "Together these used 3.3 vCPU-hours."]}}